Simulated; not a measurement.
{"formula": "BaZnAs2", "space_group": "Cmcm", "property": "band gap", "method": {"name": "HSE06, without phonons or spin–orbit coupling", "program": "dft", "known_error": "In our tests HSE06 closed several narrow gaps, of up to 0.3 eV, and an optical one of 0.75 eV. A zero can also be false where the real crystal has a lower symmetry."}, "caution": "The crystal's structure or ground state is in some doubt; see the notes after the results.", "structure": {"cell": {"a": 4.824, "b": 16.587, "c": 4.816}, "sites": [["Ba", "4c", 0, 0.1047, 0.25], ["Zn", "4c", 0, 0.3159, 0.25], ["As", "4c", 0, 0.4678, 0.25], ["As", "4c", 0, 0.7488, 0.25]], "relaxed_in": "r²SCAN+rVV10", "starting_structure": "a calculated one from the Open Quantum Materials Database"}, "values": {"band_gap_eV": 0.0}, "ground_state": {"method": "r²SCAN+rVV10", "program": "dft", "energy_above_hull_meV_per_atom": 89, "band_gap_eV": 0.0, "magnetic_order": "none"}, "notes_on_the_results": {"notes": ["The remaining notes are on the crystal's structure and ground state.", "Another structure of this formula, one built by analogy with a form of BaZnBi₂, in space group I4/mmm, lies 30 meV per atom below the crystal."]}, "run_times": {"this_property": ["HSE06 single point with band energies (8 atoms, 100 k-points, bands at 6 k-points): 17 s on 16 vCPUs (AMD EPYC)."]}}